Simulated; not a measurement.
{"material": "amorphous SiO₂/largely crystalline HfO₂ with an oxide layer of 75% Ta and 25% V", "family": "dipole layers between amorphous silica and largely crystalline hafnia", "design": {"dopant": "Ta", "codopant": "V", "share": 25}, "added_cations_1e14_per_cm2": {"Ta": 5.44, "V": 1.81}, "method": "Learned potentials made this structure. NEP89 quenched the two films, and PET-MAD relaxed them, and then, with every mass set to 25 u, melted the middle of the stack at 5000 K, held it at 3200 K for 4.5 ps, cooled it to 1400 K in 9 ps and then to 100 K, and relaxed it. r²SCAN at 500 eV (PAW, Γ point, dipole correction) then relaxed it for up to 12 steps, towards 0.12 eV/Å. Atoms tagged 0 stayed where the potentials put them, and those tagged 2 moved as one body. The undoped stacks' and crystalline oxides' values were calculated beforehand in the DFT code, with the same PAW files. A threshold shift is the vacuum step of a blank, which is the same stack with a layer of HfO₂, less this stack's.", "check_against_measurements": "This method missed its check: for six elements, differences between mean shifts were 0.32 V off, where 0.25 was allowed and predicting no change gives 0.44. That supports a large change's direction, and not its size. The other quantities are unchecked. No measured shift was compared for V.", "limits": "There is no silicon channel, gate metal or fixed charge, and the layer was put at the interface by hand. The potentials have no explicit long-range electrostatics. PET-MAD's energies favour large dipoles more than r²SCAN's do, so it probably exaggerates differences between layers. The slab's free faces can set its gap. The melt's height is fixed by an assumed volume for each oxide, which the added thickness mostly repeats.", "note": "This is one small glass. Its step scatters from glass to glass by 0.6 to 1.2 V, depending on the layer, so only the mean of many is a prediction. A state's shares are as the DFT code divides it among the atoms, and another division would give other shares.", "zero_of_the_shifts": "The blank only adds HfO₂ to HfO₂, which should shift nothing, yet its vacuum step lies 0.26 ± 0.05 V from that of the stack with no layer, for an unknown cause. So the zero of these shifts is unsure by about that much, and those from the blank were mostly more negative than the measured ones. This layer's mean shift is negative from the blank and positive from the stack with no layer, so the calculation doesn't show which way it moves a threshold.", "threshold_shift_of_all_cells_V": {"mean": -0.199, "standard_error": 0.051, "cells": 126, "mean_from_the_stack_with_no_layer": 0.058}, "r2SCAN": {"vacuum_step_hafnia_less_silica_eV": -0.589, "slab_gap_eV": 2.235, "highest_filled_state_shares": {"Si": 0.0, "O": 0.95, "Hf": 0.05, "Ta": 0.0, "V": 0.0}, "lowest_empty_state_shares": {"Si": 0.0, "O": 0.24, "Hf": 0.01, "Ta": 0.03, "V": 0.72}, "threshold_shift_V": -1.011, "largest_force_left_eV_per_angstrom": 0.053, "dopants": {"Ta": {"effective_coordination_number": 5.28, "oxygen_bond_angstrom": 1.956, "share_of_its_oxygens_on_Si": 0.08, "share_of_its_oxygens_on_Hf": 0.6}, "V": {"effective_coordination_number": 4.32, "oxygen_bond_angstrom": 1.755, "share_of_its_oxygens_on_Si": 0.0, "share_of_its_oxygens_on_Hf": 0.62}}, "Si_O_Si_bridges": 47, "oxygens_on_one_Si": 2, "O_O_bonds": 0}, "structure_from_the_learned_potentials": {"cell_angstrom": [10.5, 10.5, 30.0], "elements": "Si Si Si Si O Si O O O O O O O O Si O Si O O O O Si Si O Si O Si Si O Si O Si O O Si O O Si Si O Si O O O Si O Si O O O O O O O O Si O O O Si O O O O O O Si O O O Si O O O O Hf Hf Hf O O Hf O Hf O Hf O O Hf O O Hf Hf O O Hf Hf O O Hf Hf O O O O Hf O O Hf O Hf O O Hf O O O O O O O Hf O O O O Hf Hf O O O O O Hf Hf O O O O O O O O Hf Hf O O Ta O O O O V V O O Ta O O O O Ta O O Ta O Ta O Ta O O O O", "tags": "1011010101001010100110011001000000101001000111001101111100101101010111101222222221111221111221211111112211122121212122121112112122111222121222221111111111111111111111111111", "positions_angstrom": [[5.468, 9.851, 12.81], [0.029, 0.477, 6.33], [4.352, 1.158, 10.977], [1.425, 1.055, 10.001], [0.359, 4.674, 5.691], [9.336, 2.484, 11.116], [9.82, 3.483, 7.713], [8.642, 1.184, 11.815], [0.684, 6.24, 7.9], [6.91, 9.622, 12.078], [0.181, 1.954, 5.678], [3.672, 9.9, 7.982], [10.331, 7.588, 10.104], [10.15, 7.222, 5.702], [4.509, 3.869, 9.654], [7.643, 7.976, 5.78], [10.302, 6.192, 9.244], [6.54, 6.491, 7.578], [8.519, 3.264, 5.41], [4.941, 10.42, 10.101], [1.502, 8.198, 12.207], [5.299, 6.483, 8.59], [2.772, 0.63, 7.38], [3.66, 4.002, 13.338], [8.355, 10.096, 11.499], [7.267, 3.893, 7.632], [9.726, 9.904, 8.851], [2.977, 4.824, 12.108], [4.418, 3.445, 8.081], [9.18, 8.419, 6.206], [9.658, 9.838, 5.53], [4.358, 3.107, 6.511], [4.987, 6.878, 5.499], [2.139, 1.494, 8.609], [0.038, 4.987, 11.871], [1.559, 10.446, 6.538], [4.28, 8.772, 12.511], [0.732, 6.16, 6.27], [6.57, 6.749, 5.989], [5.311, 7.998, 9.162], [3.713, 6.039, 6.162], [9.44, 8.628, 7.825], [3.912, 6.239, 7.766], [5.027, 2.52, 10.414], [4.234, 9.19, 9.33], [3.394, 6.395, 12.007], [8.556, 4.02, 8.587], [9.779, 0.637, 7.774], [4.91, 0.844, 12.463], [9.99, 6.44, 12.386], [2.232, 6.563, 5.769], [0.322, 2.078, 10.582], [5.408, 5.252, 9.665], [9.492, 9.098, 12.128], [8.432, 3.075, 9.897], [10.473, 7.872, 11.726], [7.074, 5.351, 5.339], [8.817, 5.601, 8.91], [9.526, 3.744, 12.153], [9.993, 3.36, 6.101], [0.398, 5.095, 10.288], [2.711, 1.032, 11.014], [3.708, 4.437, 5.814], [0.622, 10.142, 9.716], [3.584, 1.677, 6.422], [1.433, 4.683, 12.592], [7.146, 3.866, 6.007], [3.217, 4.221, 10.604], [3.071, 8.483, 10.221], [8.474, 9.966, 9.876], [3.067, 7.965, 11.766], [5.812, 2.971, 5.777], [8.147, 3.468, 17.501], [0.743, 6.674, 24.608], [7.746, 6.674, 24.601], [4.246, 0.055, 23.13], [5.995, 2.72, 24.231], [7.746, 0.057, 23.132], [5.995, 4.19, 22.838], [9.498, 6.719, 22.645], [9.495, 2.719, 24.238], [0.765, 2.857, 20.896], [4.335, 9.578, 19.261], [4.32, 3.7, 16.994], [9.15, 4.178, 15.993], [5.997, 6.718, 22.645], [9.496, 4.19, 22.847], [4.177, 4.223, 19.143], [0.507, 8.009, 19.92], [0.938, 8.01, 17.126], [7.722, 9.586, 19.266], [7.746, 5.305, 23.128], [7.742, 3.867, 24.658], [0.79, 5.647, 21.017], [0.746, 5.307, 23.134], [7.546, 4.487, 19.246], [4.334, 10.283, 17.166], [7.844, 0.364, 20.952], [0.783, 4.097, 19.289], [2.485, 1.622, 20.548], [10.403, 2.169, 18.656], [5.954, 3.091, 18.727], [2.492, 1.471, 22.648], [2.494, 9.443, 22.847], [9.703, 1.45, 20.491], [0.804, 0.332, 21.077], [0.777, 0.168, 17.033], [0.744, 0.057, 23.134], [5.997, 1.467, 22.648], [6.147, 7.126, 20.566], [2.492, 6.721, 22.65], [3.66, 5.36, 20.838], [4.246, 5.306, 23.129], [6.537, 7.553, 16.065], [4.247, 6.672, 24.604], [2.784, 8.192, 18.703], [9.494, 9.442, 22.842], [4.246, 3.865, 24.656], [4.222, 0.267, 20.947], [5.996, 9.439, 22.841], [6.118, 1.786, 20.501], [7.913, 2.837, 20.413], [7.955, 8.203, 20.703], [0.745, 1.425, 24.609], [9.076, 6.244, 16.127], [9.503, 6.702, 20.52], [2.495, 2.719, 24.234], [2.388, 0.078, 19.119], [7.744, 9.116, 24.658], [0.742, 9.117, 24.659], [9.704, 10.2, 19.146], [5.808, 5.409, 19.701], [2.478, 6.906, 20.487], [2.494, 7.97, 24.235], [4.246, 9.114, 24.658], [0.746, 3.867, 24.661], [5.716, 9.866, 14.419], [7.746, 1.424, 24.608], [4.268, 8.018, 20.741], [4.245, 1.423, 24.603], [2.496, 4.192, 22.845], [9.495, 1.47, 22.651], [5.996, 7.968, 24.231], [9.494, 7.968, 24.231], [6.765, 1.324, 16.665], [3.804, 7.582, 16.021], [6.296, 3.32, 16.585], [2.318, 5.326, 15.83], [2.506, 2.964, 18.916], [6.092, 0.343, 19.134], [4.326, 2.776, 20.658], [7.998, 7.217, 17.053], [5.221, 6.433, 16.351], [4.23, 6.104, 17.835], [0.366, 4.03, 17.141], [3.394, 3.868, 15.263], [4.877, 2.25, 15.196], [2.038, 5.686, 18.736], [6.02, 8.388, 18.933], [9.534, 4.996, 19.35], [5.325, 0.54, 15.847], [8.451, 8.802, 17.34], [6.51, 5.253, 17.177], [0.642, 2.049, 16.803], [8.045, 6.673, 18.695], [2.449, 6.835, 17.116], [7.78, 5.628, 21.08], [0.943, 9.413, 18.521], [7.369, 3.726, 15.112], [2.168, 2.494, 15.678], [9.86, 2.289, 15.528], [4.965, 5.329, 15.122]]}, "structure_after_r2SCAN": {"cell_angstrom": [10.5, 10.5, 30.0], "elements": "Si Si Si Si O Si O O O O O O O O Si O Si O O O O Si Si O Si O Si Si O Si O Si O O Si O O Si Si O Si O O O Si O Si O O O O O O O O Si O O O Si O O O O O O Si O O O Si O O O O Hf Hf Hf O O Hf O Hf O Hf O O Hf O O Hf Hf O O Hf Hf O O Hf Hf O O O O Hf O O Hf O Hf O O Hf O O O O O O O Hf O O O O Hf Hf O O O O O Hf Hf O O O O O O O O Hf Hf O O Ta O O O O V V O O Ta O O O O Ta O O Ta O Ta O Ta O O O O", "tags": "1011010101001010100110011001000000101001000111001101111100101101010111101222222221111221111221211111112211122121212122121112112122111222121222221111111111111111111111111111", "positions_angstrom": [[5.5, 9.905, 12.791], [0.029, 0.477, 6.33], [4.342, 1.186, 10.971], [1.424, 1.048, 9.996], [0.359, 4.674, 5.691], [9.351, 2.489, 11.116], [9.82, 3.483, 7.713], [8.664, 1.182, 11.812], [0.684, 6.24, 7.9], [6.881, 9.643, 11.962], [0.181, 1.954, 5.678], [3.672, 9.9, 7.982], [10.333, 7.581, 10.114], [10.15, 7.222, 5.702], [4.513, 3.893, 9.639], [7.643, 7.976, 5.78], [10.306, 6.189, 9.249], [6.54, 6.491, 7.578], [8.519, 3.264, 5.41], [4.949, 10.467, 10.08], [1.49, 8.273, 12.219], [5.299, 6.483, 8.59], [2.772, 0.63, 7.38], [3.934, 4.209, 13.186], [8.353, 10.102, 11.478], [7.267, 3.893, 7.632], [9.726, 9.904, 8.851], [3.049, 4.915, 12.036], [4.418, 3.445, 8.081], [9.18, 8.419, 6.206], [9.658, 9.838, 5.53], [4.358, 3.107, 6.511], [4.987, 6.878, 5.499], [2.139, 1.494, 8.609], [0.117, 4.974, 11.864], [1.559, 10.446, 6.538], [4.275, 8.843, 12.555], [0.732, 6.16, 6.27], [6.57, 6.749, 5.989], [5.286, 7.998, 9.17], [3.713, 6.039, 6.162], [9.44, 8.628, 7.825], [3.912, 6.239, 7.766], [5.003, 2.556, 10.422], [4.245, 9.221, 9.335], [3.38, 6.495, 11.91], [8.556, 4.02, 8.587], [9.779, 0.637, 7.774], [4.904, 0.887, 12.454], [10.069, 6.422, 12.401], [2.232, 6.563, 5.769], [0.317, 2.075, 10.545], [5.442, 5.252, 9.651], [9.456, 9.074, 12.117], [8.432, 3.089, 9.909], [10.479, 7.875, 11.737], [7.074, 5.351, 5.339], [8.817, 5.601, 8.91], [9.605, 3.736, 12.148], [9.993, 3.36, 6.101], [0.428, 5.094, 10.275], [2.704, 1.041, 11.014], [3.708, 4.437, 5.814], [0.624, 10.133, 9.71], [3.584, 1.677, 6.422], [1.528, 4.683, 12.578], [7.146, 3.866, 6.007], [3.205, 4.295, 10.531], [3.059, 8.596, 10.242], [8.475, 9.981, 9.858], [3.056, 8.067, 11.778], [5.812, 2.971, 5.777], [8.757, 3.799, 17.302], [1.397, 7.042, 24.428], [8.401, 7.042, 24.421], [4.9, 0.423, 22.951], [6.65, 3.088, 24.051], [8.4, 0.425, 22.952], [6.65, 4.558, 22.659], [10.152, 7.087, 22.466], [10.149, 3.087, 24.058], [1.4, 3.209, 20.708], [4.974, 9.93, 19.109], [4.966, 4.058, 16.824], [9.752, 4.521, 15.796], [6.651, 7.086, 22.466], [10.15, 4.559, 22.667], [4.834, 4.569, 18.968], [1.148, 8.351, 19.74], [1.57, 8.363, 16.966], [8.353, 9.935, 19.071], [8.4, 5.673, 22.948], [8.396, 4.235, 24.479], [1.438, 5.999, 20.84], [1.4, 5.675, 22.954], [8.2, 4.816, 19.063], [4.889, 10.671, 17.048], [8.477, 0.709, 20.77], [1.416, 4.447, 19.1], [3.124, 1.991, 20.375], [11.011, 2.52, 18.489], [6.599, 3.425, 18.537], [3.146, 1.839, 22.469], [3.149, 9.811, 22.667], [10.335, 1.787, 20.322], [1.449, 0.684, 20.896], [1.358, 0.501, 16.864], [1.398, 0.425, 22.954], [6.652, 1.835, 22.468], [6.788, 7.466, 20.381], [3.146, 7.09, 22.47], [4.32, 5.733, 20.642], [4.9, 5.674, 22.95], [7.092, 7.903, 15.896], [4.902, 7.04, 24.424], [3.422, 8.549, 18.521], [10.149, 9.81, 22.662], [4.901, 4.233, 24.477], [4.876, 0.638, 20.773], [6.651, 9.808, 22.662], [6.755, 2.128, 20.322], [8.552, 3.181, 20.24], [8.604, 8.54, 20.487], [1.399, 1.793, 24.429], [9.654, 6.587, 15.909], [10.149, 7.048, 20.352], [3.15, 3.087, 24.054], [3.019, 0.438, 18.956], [8.398, 9.484, 24.479], [1.397, 9.485, 24.48], [10.334, 10.539, 18.984], [6.468, 5.749, 19.496], [3.117, 7.261, 20.311], [3.148, 8.338, 24.055], [4.9, 9.482, 24.478], [1.4, 4.235, 24.481], [5.96, 10.008, 14.337], [8.4, 1.792, 24.428], [4.906, 8.376, 20.566], [4.899, 1.791, 24.423], [3.15, 4.56, 22.665], [10.149, 1.838, 22.472], [6.65, 8.336, 24.051], [10.149, 8.336, 24.052], [7.351, 1.599, 16.438], [4.393, 7.878, 15.778], [6.91, 3.602, 16.392], [2.901, 5.642, 15.69], [3.146, 3.331, 18.753], [6.726, 0.694, 18.947], [4.976, 3.14, 20.476], [8.581, 7.547, 16.853], [5.824, 6.714, 16.121], [4.866, 6.481, 17.639], [0.945, 4.369, 16.956], [3.96, 4.192, 15.132], [5.448, 2.568, 15.032], [2.674, 6.037, 18.557], [6.652, 8.741, 18.769], [10.172, 5.356, 19.171], [5.847, 0.842, 15.681], [9.052, 9.128, 17.154], [7.106, 5.588, 16.923], [1.208, 2.373, 16.627], [8.645, 6.984, 18.476], [3.079, 7.191, 16.946], [8.421, 5.986, 20.893], [1.583, 9.766, 18.357], [7.96, 4.035, 14.922], [2.788, 2.794, 15.616], [10.46, 2.64, 15.317], [5.511, 5.621, 14.861]]}, "run_times": ["melt and quench of 2 cells with the learned potential PET-MAD, 64 runs (172 atoms): 2,149 to 5,078 s each on 4 vCPUs (AMD EPYC, Intel Xeon).", "r²SCAN relaxation, 128 runs (172 atoms): 144 to 738 s each on 16 vCPUs (AMD EPYC, Intel Xeon).", "HSE06 single point, 4 runs (172 atoms): 580 to 1,245 s each on 16 vCPUs (AMD EPYC, Intel Xeon)."]}